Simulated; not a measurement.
{"formula": "InIrSe3", "space_group": "C2/m", "property": "band gap", "method": {"name": "HSE06, without phonons or spin–orbit coupling, but for the values that name the coupling", "program": "dft", "known_error": "In our tests on nine compounds of Pd, Pt or Ir without moments, none an oxide, fluoride or chloride, HSE06 missed the measured gap by 0.3 eV on average, either way."}, "notes": ["In our tests on eight semiconductors of Ru or Ir, HSE06's gaps were 0.3 eV wider than measured on average, and r²SCAN's were the nearer in six.", "HSE06's band edges were sought on its k-mesh, at points where the ground state's bands lie at or near their edges, and where its own levels pointed to a narrower gap. So a place that symmetry doesn't fix is usually taken from those bands, and is only rough.", "The change that spin–orbit coupling makes to the gap is from HSE06 made self-consistent with it.", "Coordinates of k are in the reciprocal axes of the conventional cell."], "structure": {"cell": {"a": 6.665, "b": 11.202, "c": 6.831, "beta": 110.91}, "sites": [["In", "2a", 0, 0, 0], ["In", "2d", 0, 0.5, 0.5], ["Ir", "4g", 0, 0.3363, 0], ["Se", "4i", 0.2924, 0, 0.7803], ["Se", "8j", 0.2378, 0.3239, 0.7879]], "relaxed_in": "r²SCAN+rVV10", "starting_structure": "a calculated one from the Alexandria database"}, "values": {"band_gap_eV": 0.73, "gap_type": "indirect", "valence_top_at": "near k = (0.35, 1, −0.4)", "conduction_bottom_at": "near k = (0.56, 0, −0.37)", "least_direct_gap_eV": 0.83, "least_direct_gap_at": "near k = (0.57, 0, −0.47)", "band_gap_with_spin_orbit_eV": 0.73, "least_direct_gap_with_spin_orbit_eV": 0.82}, "ground_state": {"method": "r²SCAN+rVV10", "program": "dft", "energy_above_hull_meV_per_atom": 58, "band_gap_eV": 0.35, "band_gap_with_spin_orbit_eV": 0.35, "magnetic_order": "none"}, "notes_on_the_results": {"notes": ["At their nearest, the two edges' k-points lie 0.21 Å⁻¹ apart.", "The coupling changes the ground state's gap by at most a third, and on average narrows its direct gaps by under a third of the least one, so the bands are taken not to be inverted by it."]}, "run_times": {"this_property": ["HSE06 single point with band energies, 3 runs (10 atoms): from 21 s (3×3×3 k-mesh, bands at 8 k-points) to 36 s (4×4×4 k-mesh, bands at 4 k-points) on 16 vCPUs (AMD EPYC), summing to 89 s.", "HSE06 single point, 3 runs (10 atoms): from 11 s (3×3×3 k-mesh) to 27 s (60 k-points) on 16 vCPUs (AMD EPYC), summing to 60 s.", "HSE06+SOC single point with band energies (10 atoms, 60 k-points, bands at 4 k-points): 2.3 min on 32 vCPUs (AMD EPYC).", "Together these used 1.9 vCPU-hours."]}}